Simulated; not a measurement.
{"formula": "NdTbCl3", "space_group": "C2/m", "property": "band gap", "method": {"name": "HSE06, without phonons or spin–orbit coupling", "program": "our DFT code", "known_error": "In our tests on six semiconductors with 4f electrons in the core, HSE06's gap was narrower than the measured one, mostly an edge of absorption, by 0.35 eV on average and by up to 0.6."}, "notes": ["HSE06's band edges were sought on its k-mesh, at points where the ground state's bands lie at or near their edges, and where its own levels pointed to a narrower gap. So a place that symmetry doesn't fix is usually taken from those bands, and is only rough.", "Real 4f levels can lie within the gap, and absorb light below it.", "Coordinates of k are in the reciprocal axes of the conventional cell.", "The remaining notes are on the crystal's structure and ground state.", "Nd and Tb are calculated as trivalent, with their 4f electrons held in the core, so those moments and levels are left out. Their PAW files are pslibrary's, regenerated with an added f projector that was set by agreement with VASP.", "Nd is really divalent in salts such as its diiodide, but is held trivalent here. This crystal's salt-forming anions can't take three electrons from each Nd, so it may really hold Nd²⁺, with another gap, volume and energy, or lie above a mixture that does."], "structure": {"cell": {"a": 15.125, "b": 3.894, "c": 10.305, "beta": 117.19}, "sites": [["Nd", "4i", 0.139, 0, 0.2945], ["Tb", "4i", 0.4091, 0, 0.0518], ["Cl", "4i", 0.0555, 0, 0.742], ["Cl", "4i", 0.2294, 0, 0.1127], ["Cl", "4i", 0.3474, 0, 0.4865]], "relaxed_in": "r²SCAN+rVV10", "starting_structure": "a calculated one from the Alexandria database"}, "values": {"band_gap_eV": 1.13, "gap_type": "indirect", "valence_top_at": "near k = (0.05, 0.31, −0.27)", "conduction_bottom_at": "near k = (0.69, 0.42, 0.05)", "least_direct_gap_eV": 1.2, "least_direct_gap_at": "zone-boundary point k = (1, 0, −0.5)"}, "ground_state": {"method": "r²SCAN+rVV10", "program": "our DFT code", "energy_above_hull_meV_per_atom": 2, "band_gap_eV": 0.72, "magnetic_order_without_4f_moments": "none"}, "run_times": {"this_property": ["Our DFT code, HSE06 single point with band energies (10 atoms, 81 k-points, bands at 10 k-points): 8.2 min on 16 vCPUs (Intel Xeon)."]}}